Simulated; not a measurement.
{"formula": "AgZnPS4", "space_group": "Pna2_1", "property": "Bader charges", "method": {"name": "r²SCAN, with Bader's analysis of the density", "program": "our DFT code", "known_error": "In our tests on over 100 crystals, our DFT code's and VASP's mean charges of an element differed by 0.01 e in the median, and by about 0.3 e at most, in perchlorates, where our DFT code's match a calculation with all the electrons."}, "notes": ["A Bader charge is not an oxidation state: in a salt it's usually smaller, and in an alloy it also counts how the atoms share the space.", "Our own script averages the atoms' charges, and gives any maximum of the density on a bond between two like atoms of a non-metal or metalloid to those atoms.", "The remaining notes are on the crystal's structure and ground state.", "r²SCAN puts Cu's and Ag's filled d levels too high, so such a compound's gap is typically 0.6 to 1.1 eV too narrow, and can close."], "structure": {"cell": {"a": 12.589, "b": 7.609, "c": 6.117}, "sites": [["Ag", "4a", 0.0731, 0.2195, 0], ["Zn", "4a", 0.1589, 0.4846, 0.4966], ["P", "4a", 0.0952, 0.7314, 0.9945], ["S", "4a", 0.0624, 0.2326, 0.4133], ["S", "4a", 0.113, 0.7482, 0.3295], ["S", "4a", 0.168, 0.9465, 0.8549], ["S", "4a", 0.1696, 0.5099, 0.881]], "relaxed_in": "r²SCAN", "starting_structure": "a measured one from the Crystallography Open Database"}, "values": {"mean_charges_e": {"Ag": 0.47, "Zn": 0.97, "P": 1.48, "S": -0.73}, "mean_basin_volumes_Å3": {"Ag": 21.2, "Zn": 13.2, "P": 10.7, "S": 25.4}}, "ground_state": {"method": "r²SCAN", "program": "our DFT code", "energy_above_hull_meV_per_atom": 0, "magnetic_order": "none"}, "run_times": {"this_property": ["Our DFT code, r²SCAN single point with Bader charges (28 atoms, 90 k-points): 26 s on 16 vCPUs (AMD EPYC)."]}}